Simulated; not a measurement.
{"guest": "C", "face": "NiAl(110)", "about": "C on the face and between the atoms under it. That bears on whether it gathers at the face of a growing film of NiAl, or is buried in it. The face was cut from the crystal with a = 2.88 Å, with Al and Ni outermost.", "coverage": "1 C atom in the cell, or 1.4 on each nm²", "method": "Plane-wave PAW DFT in VASP 6.6.1, with its usual datasets at 450 eV. rev-vdW-DF2 made the structures, from the proposals of the learned potential PET-MAD. RPBE, BEEF-vdW and r²SCAN+rVV10 are single points on those, with all lengths scaled to each one's own lattice. The face is an ideal one, in a small cell with no other defect, and energies are electronic unless they say otherwise. The slab is Al36Ni36, 10.3 Å thick with its lowest 24 atoms held, in a cell of 0.70 nm² by 23.7 Å. Its k-mesh is 3×3 for structures and 4×4 shifted for energies, which are extrapolated from a Gaussian smearing of 0.2 eV, and have a dipole correction. The slab's runs have no spin, and each state was tested for a magnet from one start in rev-vdW-DF2. Against rev-vdW-DF2's, lengths are +1.3% in RPBE, +0.7% in BEEF-vdW, -0.7% in r²SCAN+rVV10. A depth is measured from the surface that a ball of radius 4 Å traces as it rolls over the film's nuclei. An atom is on the face where that is negative, shallow down to 2.15 Å, and deep from there to 4.3 Å.", "search": "PET-MAD relaxed 141 starts of the atom, on the face and under it, and found 10 minima that leave the other atoms on their sites. DFT relaxed the lowest few of each zone, and also started in up to three shallow holes where PET-MAD has no minimum. A zone's state is the lowest that ended there. Any structure in which whole planes of the film had slid was set aside, even if lower, since these values are for the unfaulted film. PET-MAD then tried 0 bands between near minima, and 0 pushes of the atom. A top is the highest saddle that DFT converged on the lowest route that was found between two states, and was followed down on both sides. A route may begin at any site on the face whose depth is less than −0.8 Å, since moves along the face are taken to be easier. A lower state or route may exist, and a hop this near the face needn't have the bulk's barrier. Last, as a test, each buried state with a film atom over 0.6 Å off its clean site was shaken at random, by about 0.08 Å an atom, and relaxed again. One such shake can miss an unstable state.", "known_errors": ["Our check against measurements, mostly quoted ones, had only lone atoms in pure metals, with no halogen and only two on a lattice site. It added the interstitials' zero-point energies. For the deepest H's energy against the enthalpy of solution in the bulk, in 14 cases (H), rev-vdW-DF2 was off by a mean 0.11 eV (24% of their mean size), and by 21% in the changes between them, which met our mark. The first figure is 42% in RPBE, 52% in BEEF-vdW and 23% in r²SCAN+rVV10. For the face's state against the deepest, beside the enthalpy of segregation, in 15 cases (C, S, Si and H), rev-vdW-DF2 was off by a mean 0.29 eV (23% of their mean size), and by 56% in the changes between them, which missed our mark. The first figure is 25% in RPBE, 25% in BEEF-vdW and 30% in r²SCAN+rVV10. Those on a lattice site were off by 0.70 eV (50%) and 0.75 eV (79%), against measurements that we had marked beforehand as weak.", "For the barriers against measured ones, most of which are of diffusion in the bulk and were set beside the inner hop's, in 15 cases (C, H, N and O), rev-vdW-DF2 was off by a mean 0.24 eV (18% of their mean size), and by 34% in the changes between them, which missed our mark. The first figure is 17% in RPBE, 19% in BEEF-vdW and 19% in r²SCAN+rVV10.", "In random samples, the differences between a case's states and tops moved by a mean 0.01 eV (1% of their mean size) and at most 0.10 eV, in 174 cases, with two more k-points each way in rev-vdW-DF2. Lone atoms' formation energies then moved by a mean 0.01 eV (1% of their mean size) and at most 0.14 eV, in 171 cases. The Bader charges' grid wasn't tested.", "Our DFT code, a second code with its own datasets, differed on the energies between states and tops by a mean 0.02 eV (1% of their mean size) and at most 0.14 eV, in 122 cases, and in r²SCAN+rVV10 by a mean 0.02 eV (1% of their mean size) and at most 0.15 eV, in 122 cases. It didn't repeat the formation energies.", "On lattice sites, a larger slab moved those differences in rev-vdW-DF2 by a mean 0.11 eV (13% of their mean size) and at most 0.53 eV, in 18 cases, and the formation energies by a mean 0.09 eV (5% of their mean size) and at most 0.59 eV, in 20 cases.", "Between the atoms, a larger slab moved those differences in rev-vdW-DF2 by a mean 0.08 eV (4% of their mean size) and at most 0.37 eV, in 9 cases, and the formation energies by a mean 0.05 eV (4% of their mean size) and at most 0.20 eV, in 9 cases.", "With three times the starts, on the same potential, 1 of 119 states and 1 of 15 tops were new or over 0.05 eV lower."], "states": {"on the face": {"formation_energy_eV": {"from": "CH4 less 2 H2, in the gas", "rev-vdW-DF2": 2.04, "RPBE": 2.4, "BEEF-vdW": 2.26, "r²SCAN+rVV10": 2.19, "range": "0.36 eV, 16% of their mean size", "signs": "agree"}, "in_rev-vdW-DF2": {"depth_Å": -0.8, "height_over_the_clean_face's_outermost_atoms_Å": 0.3, "nearest_neighbours_Å": {"Ni": [1.82, 1.82], "Al": [2.05, 2.05]}, "bader_charge_e": -1.76, "largest_move_of_a_film_atom_Å": 0.35, "strain_energy_of_the_film_without_its_guests_on_the_structures_mesh_eV": 0.46, "wavenumbers_cm-1": "337 546 766", "it_and_its_neighbours_Å": "C 0.00 0.00 0.30; Ni -0.59 1.67 -0.10; Ni 0.59 -1.67 -0.10; Al 1.93 0.67 0.04; Al -1.93 -0.67 0.04"}}, "shallow": {"formation_energy_eV": {"from": "CH4 less 2 H2, in the gas", "rev-vdW-DF2": 2.89, "RPBE": 3.35, "BEEF-vdW": 3.17, "r²SCAN+rVV10": 3.22, "range": "0.46 eV, 15% of their mean size", "signs": "agree"}, "energy_over_that_on_the_face_eV": {"rev-vdW-DF2": 0.85, "RPBE": 0.94, "BEEF-vdW": 0.91, "r²SCAN+rVV10": 1.03, "range": "0.18 eV, 19% of their mean size", "signs": "agree"}, "in_rev-vdW-DF2": {"depth_Å": 0.44, "height_over_the_clean_face's_outermost_atoms_Å": -0.76, "nearest_neighbours_Å": {"Ni": [1.91, 1.92, 2.04, 2.05], "Al": [1.95, 1.98]}, "bader_charge_e": -1.69, "largest_move_of_a_film_atom_Å": 0.77, "strain_energy_of_the_film_without_its_guests_on_the_structures_mesh_eV": 1.11, "wavenumbers_cm-1": "419 570 689", "it_and_its_neighbours_Å": "C 0.00 0.00 -0.76; Ni -0.39 -1.78 -0.19; Ni -1.45 1.12 -0.19; Al 1.41 0.49 0.50; Al -1.19 -0.44 -2.27; Ni 0.41 1.57 -1.99; Ni 1.31 -0.97 -2.00"}}, "deep": {"formation_energy_eV": {"from": "CH4 less 2 H2, in the gas", "rev-vdW-DF2": 3.71, "RPBE": 4.1, "BEEF-vdW": 3.95, "r²SCAN+rVV10": 4.16, "range": "0.45 eV, 11% of their mean size", "signs": "agree"}, "energy_over_that_on_the_face_eV": {"rev-vdW-DF2": 1.67, "RPBE": 1.7, "BEEF-vdW": 1.69, "r²SCAN+rVV10": 1.98, "range": "0.31 eV, 18% of their mean size", "signs": "agree"}, "in_rev-vdW-DF2": {"depth_Å": 2.86, "height_over_the_clean_face's_outermost_atoms_Å": -3.07, "nearest_neighbours_Å": {"Al": [1.9, 1.9], "Ni": [1.96, 1.96, 1.97, 1.97]}, "bader_charge_e": -1.76, "largest_move_of_a_film_atom_Å": 0.64, "strain_energy_of_the_film_without_its_guests_on_the_structures_mesh_eV": 1.19, "wavenumbers_cm-1": "497 559 803", "it_and_its_neighbours_Å": "C 0.00 0.00 -3.07; Al 1.25 0.45 -1.71; Al -1.28 -0.46 -4.39; Ni -1.38 1.05 -2.14; Ni -0.40 -1.67 -2.12; Ni 0.35 1.65 -4.09; Ni 1.31 -1.07 -4.09"}}}, "barriers": {"rates": "By transition-state theory for one atom, at kT/h over the highest in free energy of the top and the two states, with no tunnelling or count of equivalent paths. Only that atom vibrates, harmonically and as in rev-vdW-DF2, with modes under 50 cm⁻¹ raised to that. At a top it has the two modes across its own motion.", "°C": [200, 300, 400], "from the face to the shallow state": {"route": "PET-MAD had no route, so DFT searched from the straight line between the buried state and a near site on the face.", "inward": {"barrier_eV": {"rev-vdW-DF2": 0.91, "RPBE": 0.97, "BEEF-vdW": 0.95, "r²SCAN+rVV10": 1.07, "range": "0.16 eV, 16% of their mean size"}, "rev-vdW-DF2_zero_point_change_to_the_top_eV": -0.02, "rev-vdW-DF2_prefactor_at_300_°C_per_s": "6.8e+12", "log10_rate_constant_per_s": {"rev-vdW-DF2": [3.3, 5.0, 6.2], "RPBE": [2.7, 4.5, 5.8], "BEEF-vdW": [2.9, 4.7, 5.9], "r²SCAN+rVV10": [1.6, 3.6, 5.0], "range": [1.7, 1.4, 1.2]}}, "outward": {"barrier_eV": {"rev-vdW-DF2": 0.07, "RPBE": 0.03, "BEEF-vdW": 0.04, "r²SCAN+rVV10": 0.04, "range": "0.04 eV, of values near zero"}, "rev-vdW-DF2_zero_point_change_to_the_top_eV": -0.02, "rev-vdW-DF2_prefactor_at_300_°C_per_s": "7.6e+12", "log10_rate_constant_per_s": {"rev-vdW-DF2": [12.4, 12.5, 12.6], "RPBE": [12.8, 12.9, 12.9], "BEEF-vdW": [12.7, 12.8, 12.8], "r²SCAN+rVV10": [12.7, 12.8, 12.8], "range": [0.4, 0.4, 0.3]}}, "top_in_rev-vdW-DF2": {"depth_Å": 0.01, "height_over_the_clean_face's_outermost_atoms_Å": -0.46, "nearest_neighbours_Å": {"Ni": [1.86, 1.86, 2.3], "Al": [1.95, 2.0]}, "bader_charge_e": -1.71, "largest_move_of_a_film_atom_Å": 0.66, "strain_energy_of_the_film_without_its_guests_on_the_structures_mesh_eV": 1.17, "wavenumbers_cm-1": "632 646", "it_and_its_neighbours_Å": "C 0.00 0.00 -0.46; Ni -1.23 1.37 -0.16; Ni -0.05 -1.84 -0.18; Al 1.68 0.52 0.37; Al -0.84 -0.34 -2.24; Ni 0.69 1.63 -1.93"}, "minima_on_its_two_sides_in_rev-vdW-DF2": {"outer": {"is": "on the face", "depth_Å": -0.8, "eV_against_the_top_on_the_structures_mesh": -0.89}, "inner": {"is": "shallow", "depth_Å": 0.43, "eV_against_the_top_on_the_structures_mesh": -0.08}}}, "from the shallow state to the deep state": {"route": "PET-MAD had no route, so DFT searched from the straight line between the two states.", "inward": {"barrier_eV": {"rev-vdW-DF2": 0.92, "RPBE": 0.88, "BEEF-vdW": 0.89, "r²SCAN+rVV10": 1.05, "range": "0.17 eV, 18% of their mean size"}, "rev-vdW-DF2_zero_point_change_to_the_top_eV": -0.02, "rev-vdW-DF2_prefactor_at_300_°C_per_s": "7.6e+12", "log10_rate_constant_per_s": {"rev-vdW-DF2": [3.3, 5.0, 6.2], "RPBE": [3.7, 5.4, 6.5], "BEEF-vdW": [3.6, 5.3, 6.4], "r²SCAN+rVV10": [2.0, 3.9, 5.3], "range": [1.7, 1.5, 1.2]}}, "outward": {"barrier_eV": {"rev-vdW-DF2": 0.1, "RPBE": 0.13, "BEEF-vdW": 0.11, "r²SCAN+rVV10": 0.1, "range": "0.03 eV, 27% of their mean size"}, "rev-vdW-DF2_zero_point_change_to_the_top_eV": -0.04, "rev-vdW-DF2_prefactor_at_300_°C_per_s": "8.7e+12", "log10_rate_constant_per_s": {"rev-vdW-DF2": [12.2, 12.4, 12.5], "RPBE": [11.9, 12.1, 12.3], "BEEF-vdW": [12.1, 12.3, 12.4], "r²SCAN+rVV10": [12.2, 12.3, 12.5], "range": [0.3, 0.3, 0.2]}}, "top_in_rev-vdW-DF2": {"depth_Å": 2.37, "height_over_the_clean_face's_outermost_atoms_Å": -2.56, "nearest_neighbours_Å": {"Ni": [1.87, 1.88], "Al": [1.95, 1.97, 2.32]}, "bader_charge_e": -1.89, "largest_move_of_a_film_atom_Å": 0.49, "strain_energy_of_the_film_without_its_guests_on_the_structures_mesh_eV": 1.4, "wavenumbers_cm-1": "633 648", "it_and_its_neighbours_Å": "C 0.00 0.00 -2.56; Ni -0.93 1.53 -2.02; Ni 0.27 -1.79 -2.05; Al -0.66 -0.27 -4.38; Al 1.75 0.55 -1.83; Al -2.15 -0.78 -2.16"}, "minima_on_its_two_sides_in_rev-vdW-DF2": {"outer": {"is": "shallow", "depth_Å": 1.96, "eV_against_the_top_on_the_structures_mesh": -0.28}, "inner": {"is": "deep", "depth_Å": 2.84, "eV_against_the_top_on_the_structures_mesh": -0.12}}}}, "doubts": ["Some of these results are doubtful; see the notes after them."], "notes_on_the_results": {"doubts": ["The deep state has a whole plane of the film shifted sideways by 0.3 Å, so its energy may depend on the slab's size.", "The top before the deep state has a whole plane of the film shifted sideways by 0.3 Å, so its energy may depend on the slab's size."]}, "run_times": ["rev-vdW-DF2 single points on a crystal at several volumes in VASP (2 atoms): 381 s on 16 vCPUs (AMD EPYC).", "RPBE single points on a crystal at several volumes in VASP (2 atoms): 28 s on 16 vCPUs (AMD EPYC).", "BEEF-vdW single points on a crystal at several volumes in VASP (2 atoms): 385 s on 16 vCPUs (AMD EPYC).", "r²SCAN+rVV10 single points on a crystal at several volumes in VASP (2 atoms): 86 s on 16 vCPUs (AMD EPYC).", "a search with the learned potential PET-MAD, 4 runs (72 to 73 atoms): 27 to 184 s each on 16 vCPUs (AMD EPYC, Intel Xeon).", "rev-vdW-DF2 relaxation of a slab in VASP, with the learned potential PET-MAD choosing the steps, 14 runs (72 to 73 atoms): 406 to 1,622 s each on 16 vCPUs (AMD EPYC).", "rev-vdW-DF2 single point on a slab in VASP, with Bader's charges by critic2, 7 runs (72 to 73 atoms): 453 to 784 s each on 16 vCPUs (AMD EPYC, Intel Xeon).", "RPBE, BEEF-vdW and r²SCAN+rVV10 single points on a slab in VASP, 6 runs (72 to 73 atoms): 1,776 to 3,207 s each on 16 vCPUs (AMD EPYC, Intel Xeon).", "rev-vdW-DF2 test for spin in VASP (72 atoms): 1,270 s on 16 vCPUs (AMD EPYC).", "rev-vdW-DF2 test for spin, force constants of a guest, and single point without it in VASP, 5 runs (73 atoms): 1,541 to 4,013 s each on 16 vCPUs (AMD EPYC).", "rev-vdW-DF2 band between two minima in VASP, with the learned potential PET-MAD choosing the steps, 2 runs (73 atoms): 3,133 to 10,066 s each on 32 vCPUs (AMD EPYC, Intel Xeon).", "rev-vdW-DF2 relaxation of a molecule, and its single points in four functionals, in VASP, 2 runs (2 to 5 atoms): 132 to 153 s each on 16 vCPUs (AMD EPYC)."]}